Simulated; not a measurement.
{"formula": "LaCrS3", "space_group": "Pnma", "property": "surface energy and band edges", "of": {"face": "(1 0 0)", "termination": "S, with La at 0.82 Å beneath it as cut"}, "method": {"name": "r²SCAN on a slab, with HSE06 for the band edges that are marked so", "program": "dft", "known_error": "Magnets with a gap are untested, and on ten faces of other crystals ionisation energies were on average 0.8 eV too low in r²SCAN and 0.4 eV off in HSE06, and up to 1.7 and 1.1 too low."}, "notes": ["Those differ slightly, which adds to the error of any difference between the runs, and can by itself fail a check.", "The slab was started in the crystal's magnetic order, and no other was tried at the face.", "The moments are sizes, for each element's outermost atoms, however deep those lie. Each is within a sphere whose radius is about 0.4 of its atom's shortest bond, so a change in that bond at the face changes the value by that alone.", "The cut isn't flat, but goes round some atoms.", "The cut breaks 15.8 La–S (2.99 to 3.21 Å) and 4.0 Cr–S (2.38 Å) bonds per nm², for the two new faces together.", "The slab's atoms weren't shaken in DFT, so any distortion that orders the orbitals at the face may have been missed. In our tests with a U on six faces whose ions have a choice of orbitals, shaking lowered two surface energies, by 12 and 23%.", "The slab is bare and stoichiometric. A learned potential (PET-OMat) chose its cut and starting positions, from which r²SCAN relaxed it, with its middle held. A reconstruction may have been missed.", "The remaining notes are on the crystal's structure and ground state.", "r²SCAN can choose the wrong magnetic order, or give one to a crystal that really has none."], "caution": "The crystal's structure or ground state is in some doubt; see the notes after the results.", "structure": {"cell": {"a": 7.837, "b": 3.817, "c": 13.259}, "sites": [["La", "4c", 0.088, 0.25, 0.1706], ["Cr", "4c", 0.3454, 0.25, 0.9475], ["S", "4c", 0.1981, 0.25, 0.7896], ["S", "4c", 0.3337, 0.25, 0.5043], ["S", "4c", 0.4833, 0.25, 0.1076]], "relaxed_in": "r²SCAN", "starting_structure": "a calculated one from the Materials Project", "slab": {"atoms": 60, "thickness_A": 23.5, "surface_cell": {"a": 3.82, "b": 13.26, "gamma": 90.0}}}, "values": {"surface_energy_J_per_m2": 0.84, "ionisation_energy_eV": 5.44, "electron_affinity_eV": 4.76, "ionisation_energy_hse06_eV": 5.71, "electron_affinity_hse06_eV": 4.65, "gap_at_face_eV": 0.68, "tensile_surface_stress_averaged_over_directions_N_per_m": 0.9, "outer_atoms_move_out_from_slab_middle_A": {"S": 0.09}, "moment_within_spheres_of_topmost_atoms_μB": {"Cr": 2.76}, "their_moment_within_spheres_in_the_crystal_μB": {"Cr": 2.73}}, "ground_state": {"method": "r²SCAN", "program": "dft", "energy_above_hull_meV_per_atom": 0, "magnetic_order": "antiferromagnetic"}, "notes_on_the_results": {"notes": ["The remaining notes are on the crystal's structure and ground state.", "Without a U, the gap in r²SCAN of a compound with moments on an open d shell can be several times too narrow."]}, "run_times": {"this_property": ["The learned potential PET-OMat, first guess at the structure, which DFT may not use (20 atoms): 10 s on 4 vCPUs (AMD EPYC).", "The learned potential PET-OMat, screening and relaxations of candidate slabs, 4 runs: from 40 s (at most 96 atoms, 1 face) to 5.1 min (at most 96 atoms, 13 faces) on 16 vCPUs, summing to 11 min.", "r²SCAN relaxation in a fixed cell, 6 runs (spin-polarised, cell with vacuum): from 34 s (20 atoms, 18 k-points, 5 steps) to 3.4 min (60 atoms, 12 k-points, 4 steps) on 16 vCPUs (AMD EPYC), summing to 12 min.", "r²SCAN single point, 12 runs (spin-polarised): from 15 s (20 atoms, 15 k-points, cell with vacuum) to 2.3 min (60 atoms, 24 k-points, cell with vacuum) on 16 vCPUs (AMD EPYC), summing to 12 min.", "r²SCAN single point with band energies, 4 runs (spin-polarised): from 28 s (20 atoms, 64 k-points, bands at 1 k-point) to 4.5 min (60 atoms, 24 k-points, bands at 21 k-points, cell with vacuum) on 16 vCPUs (AMD EPYC), summing to 11 min.", "r²SCAN single point with band energies (20 atoms, 24 k-points, bands at 1 k-point, spin-polarised): 34 s on 4 vCPUs (AMD EPYC).", "HSE06 single point with band energies (20 atoms, 24 k-points, bands at 1 k-point, spin-polarised): 83 s on 16 vCPUs (AMD EPYC).", "PBEsol+U single point, 6 runs (20 atoms, 8 k-points, spin-polarised): 13 to 16 s each on 4 vCPUs (AMD EPYC), summing to 86 s.", "PBEsol+U search for the lowest filling of the orbitals (20 atoms, 8 k-points, spin-polarised, light settings): 53 s on 4 vCPUs (AMD EPYC).", "HSE06 single point with band energies (20 atoms, 24 k-points, bands at 1 k-point, spin-polarised): 8.9 min on 16 vCPUs (AMD EPYC).", "HSE06 single point, unfinished (40 atoms, 10 k-points, spin-polarised, cell with vacuum): 5.0 h on 16 vCPUs (AMD EPYC).", "HSE06 single point, 2 runs (spin-polarised, cell with vacuum): 18 min (20 atoms, 15 k-points) and 2.9 h (40 atoms, 10 k-points) on 16 vCPUs (AMD EPYC).", "Together these used 147 vCPU-hours.", "These runs were for 3 cuts of its faces together."]}}